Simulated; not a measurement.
{"formula": "RbC8", "space_group": "Fddd", "property": "relaxed structure and ground state", "method": {"name": "vdW-DF2", "program": "VASP 6.6.1", "in_general": "The crystal is relaxed with density functional theory in VASP, a plane-wave PAW code, using vdW-DF2, a nonlocal van der Waals functional, with spin. DFT starts from a learned potential's guess (PET-MAD or PET-OMat) where that lies near the starting structure, and from the starting structure too where the guess goes far. A few collinear magnetic orders are tried wherever a moment survives, and the relaxation keeps the starting symmetry unless such an order lowers it. All this is at 0 K, for perfectly ordered crystals, without zero-point energy, spin–orbit coupling or a Hubbard U. VASP gives the energies, forces and stresses, and our own optimiser moves the atoms and the cell, with the stress corrected for the finite cutoff."}, "structure": {"origin_choice": 2, "cell": {"a": 4.983, "b": 8.629, "c": 23.696}, "sites": [["Rb", "8a", 0.125, 0.125, 0.125], ["C", "32h", 0.1251, 0.2916, 0], ["C", "32h", 0.1251, 0.2916, 0.5009]], "relaxed_in": "vdW-DF2", "starting_structure": "a calculated one from the Alexandria database", "before_relaxation": {"space_group": "Fddd", "origin_choice": 2, "cell": {"a": 4.96, "b": 8.593, "c": 22.802}, "sites": [["Rb", "8a", 0.125, 0.125, 0.125], ["C", "32h", 0.125, 0.2916, 0], ["C", "32h", 0.1249, 0.2917, 0.501]]}}, "values": {"volume_Å3_per_atom": 14.15, "density_g_per_cm3": 2.37, "formation_energy_eV_per_atom": -0.033, "band_gap_eV": 0.0, "magnetic_order": "none"}, "notes_on_the_results": {"notes": ["Relaxed RbC₈: space group Fddd, 18 atoms in the primitive cell, 14.15 Å³ per atom, 2.37 g/cm³", "Neighbours: Rb has 12 C (8 at 3.29 and 4 at 3.31 Å). C1 has 3 C at 1.44 Å and 2 Rb at 3.29 Å. C2 has 3 C at 1.44 Å and 1 Rb at 3.31 Å.", "Formation energy: −0.033 eV per atom, from bcc Rb (space group Im-3m) and graphite (space group P6_3/mmc).", "Magnetism: no moments survive from a start with parallel spins.", "Band gap (vdW-DF2): none, so it is a metal. The density of states at the Fermi level, averaged over about 0.1 eV, is 0.20 per eV per atom."]}, "run_times": {"this_calculation": ["The learned potential PET-MAD, first guess at the structure, which DFT may not use (18 atoms): 13 s on 4 vCPUs (AMD EPYC).", "VASP, vdW-DF2 single point, 2 runs (18 atoms): 85 s (20 k-points, spin-polarised, light settings) and 85 s (225 k-points) on 32 vCPUs (AMD EPYC).", "The learned potential PET-OMat, finite-difference Hessian to precondition DFT's relaxation (18 atoms): 10 s on 4 vCPUs (AMD EPYC).", "VASP, vdW-DF2 relaxation (18 atoms, 80 k-points, 5 steps): 6.7 min on 32 vCPUs (AMD EPYC).", "VASP, vdW-DF2 single point with band energies (18 atoms, 225 k-points, bands at 103 k-points): 3.5 min on 32 vCPUs (AMD EPYC).", "Together these used 7.0 vCPU-hours."]}}